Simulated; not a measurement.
{"formula": "K2BaSb2O7", "space_group": "I4/mmm", "property": "orbital make-up of the electronic states", "method": {"name": "r²SCAN, with Löwdin's projections of the states", "program": "our DFT code", "known_error": "In our tests on 61 crystals, our DFT code and VASP agreed within 0.05 eV on a centre and 1 point on a share nine times in ten, but another choice of orbitals often changes a share by 10 to 60% of itself, and typically moves a centre by 0.1 eV, or by 0.3 for an early metal's d and 0.7 for a metal's p."}, "notes": ["Our DFT code projects the states on free atoms' orbitals, made orthogonal by Löwdin's method, and our own script averages over energy, so counts and shares are approximate.", "A shell's centre is the mean energy of the middle 80% of its filled states, over all its element's atoms, and its marks are the means around their 10% and 90% points. Its count includes its share of the bonds, so a formally empty shell has one too.", "What a shell has below the lowest energy that is counted, as in the 2s bands of N, O and F, is left out, so its count can be short.", "Energies are from the valence-band top, and states are counted down to −12 eV, or −17 for K 3p, Ba 5p and Sb 5s. A shell may have gaps between its marks, so its centre is a mean and needn't be a level. Weight in a distant band can pull a mark far out, and the centre too.", "The shares of the highest filled and the lowest empty state are means over any states that are degenerate with them. Those within 0.3 eV can differ, since a flatter band nearby can outweigh that state.", "The rest of the states lies in shells that aren't named, such as most elements' outer s, or in no orbital, as between the atoms. Most metals' empty p shells aren't projected on, so their neighbours' counts and shares take in part of that weight.", "The empty d shell of Ba is projected on for the shares, and not for the counts.", "The d shell of Ba is wide enough to take in part of the neighbours' states, so its weight in the filled states can be too high.", "These states are calculated without spin–orbit coupling, which would split Ba 5p and Sb 5p."], "structure": {"cell": {"a": 4.027, "c": 21.717}, "sites": [["K", "4e", 0, 0, 0.1942], ["Ba", "2a", 0, 0, 0], ["Sb", "4e", 0, 0, 0.4028], ["O", "2b", 0, 0, 0.5], ["O", "4e", 0, 0, 0.3163], ["O", "8g", 0, 0.5, 0.0882]], "relaxed_in": "r²SCAN", "starting_structure": "a calculated one, made by putting other elements into a structure from the Materials Project or the Crystallography Open Database and relaxing it with the learned potential PET-OMat"}, "values": {"filled_shells": {"K 3p": {"electrons_per_atom": 6.0, "centre_eV": -11.4, "lower_mark_eV": -11.5, "upper_mark_eV": -11.3}, "Ba 5p": {"electrons_per_atom": 5.9, "centre_eV": -9.98, "lower_mark_eV": -10.2, "upper_mark_eV": -7.6}, "Sb 5s": {"electrons_per_atom": 0.7, "centre_eV": -8.18, "lower_mark_eV": -11.3, "upper_mark_eV": -4.2}, "Sb 5p": {"electrons_per_atom": 1.1, "centre_eV": -4.76, "lower_mark_eV": -8.1, "upper_mark_eV": -2.1}, "O 2p": {"electrons_per_atom": 5.2, "centre_eV": -1.94, "lower_mark_eV": -5.8, "upper_mark_eV": -0.4}}, "shares_within_0.3_eV_of_the_valence_band_top_percent": {"O 2p": 97, "the rest": 2}, "shares_within_0.3_eV_of_the_conduction_band_bottom_percent": {"Sb 5s": 37, "O 2p": 35, "Sb 5p": 8, "the rest": 20}, "shares_of_the_highest_filled_state_percent": {"O 2p": 98, "the rest": 1}, "shares_of_the_lowest_empty_state_percent": {"Sb 5s": 37, "O 2p": 31, "Sb 5p": 8, "the rest": 24}}, "ground_state": {"method": "r²SCAN", "program": "our DFT code", "energy_above_hull_meV_per_atom": 44, "magnetic_order": "none"}, "notes_on_the_results": {"notes": ["The highest energy at which K 3p holds most of the states is −11.26 eV, and the next band begins 0.65 eV above that. The highest energy at which Ba 5p holds most of the states is −9.76 eV, with no empty range between that and the next filled states.", "The remaining notes are on the crystal's structure and ground state.", "At its size, the gap in r²SCAN is typically 20 to 40% too narrow, by our tests, and can be under half the real one."]}, "run_times": {"this_property": ["Our DFT code, r²SCAN single point with density of states, 2 runs (12 atoms, 8×8×8 k-mesh, 14×14×14 k-mesh for the density of states): 21 to 28 s each on 16 vCPUs (Intel Xeon).", "Of these, the runs added for the analysis of the shells (methods run: r²SCAN) used 5.6 vCPU-minutes.", "Of these, the runs added for the analysis of the band edges (methods run: r²SCAN) used 7.5 vCPU-minutes.", "A calculation may also rest on runs that weren't added for it."]}}